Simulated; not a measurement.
{"formula": "NbN", "space_group": "P-6m2", "property": "lattice thermal conductivity", "of": {"temperature_K": 300}, "method": {"name": "the phonons' Boltzmann equation with three-phonon, four-phonon and isotope scattering but none by electrons, and wave-like tunnelling between branches, on forces from r²SCAN", "program": "The DFT code, phono3py 4.13 and FourPhonon 1.3, with our own scripts for the force constants", "known_error": "In our test on six metals, against the lattice's part in published calculations that have the electrons' scattering, three came within 15% and three were about 2 to 4 times too high, and four carbides and nitrides that we checked for their high values were 4 to 9 times too high."}, "notes": ["The conductivity is a mean over directions, for the perfect lattice as it is at 0 K, whether or not that survives to this temperature.", "The force constants were fitted to the forces in 86 randomly displaced supercells, without the long-range forces of Born charges, which need a gap.", "In r²SCAN the crystal has no gap, or one of under 0.1 eV. Heat that electrons carry, which is most of a good metal's, is left out, and so is their scattering of phonons. In our test, InAs, InSb and black phosphorus, whose calculated gaps are under 0.1 eV, came within 13% of their measured conductivities. Cu, TiC and θ-TaN came within 15% of the lattice's part in published calculations that have that scattering, but W was 4 times as high. Al was about 2 to 3.5 times as high as published even without it.", "The strongest bonds set the cubic forces' share, which says little of a loosely held atom.", "The carriers' medians are weighted by the heat that each mode carries, and that of the free path needn't be the product of the other two. These medians follow whichever modes still carry the heat, so more scattering can raise them.", "Branches are counted from the lowest at each wavevector.", "The phonons' mesh has 10,143 wavevectors, and a listed mode's share of the heat is that of all its equivalent wavevectors together. The modes nearest Γ also stand for the longer waves that the mesh misses, so their shares, and those of the lowest frequencies, depend on the mesh.", "The grains' walls are taken to scatter every phonon.", "The heat capacity and the diffusivity too are the vibrations' alone.", "The supercells' electrons are smeared by 0.2 eV, which weakens any anomaly that comes from the Fermi surface.", "Wavevectors q are in the reciprocal axes of the conventional cell.", "The remaining notes are on the crystal's structure and ground state.", "A real form can lie above another if it is made at high pressure or temperature. DFT can also misrank two forms, as r²SCAN puts rutile above anatase, and hcp Co above bcc."], "structure": {"cell": {"a": 2.953, "c": 2.877}, "sites": [["Nb", "1a", 0, 0, 0], ["N", "1d", "1/3", "2/3", 0.5]], "relaxed_in": "r²SCAN", "starting_structure": "a calculated one from the Materials Project"}, "values": {"conductivity_W_per_m_K": 180, "conductivity_by_axis_W_per_m_K": {"a": 180, "b": 180, "c": 200}, "isotopically_pure_conductivity_W_per_m_K": 180, "conductivity_in_100_nm_grains_W_per_m_K": 56, "lattice_thermal_diffusivity_mm2_per_s": 66, "isochoric_heat_capacity_MJ_per_m3_K": 2.79, "heat_carriers": {"median_free_path_nm": 350, "median_speed_km_per_s": 5.0, "median_lifetime_ps": 65, "percent_of_heat_capacity_that_carries_half_the_heat": 2.9}, "frequency_below_which_heat_is_carried_cm-1": {"50%": 161, "90%": 257}, "percent_of_heat_by_frequency_cm-1": {"0 to 50": 5, "50 to 100": 12, "100 to 150": 24, "150 to 200": 33, "200 to 250": 14, "250 to 300": 7, "over 300": 4}, "percent_of_heat_by_branch": {"1": 30, "2": 38, "3": 32, "4": 0, "5": 0, "6": 0}, "modes_that_carry_the_most_heat": [{"branch": 3, "at": "q = (1/21, 0, 0)", "equivalent_wavevectors": 6, "frequency_cm-1": 53, "speed_km_per_s": 8.5, "lifetime_ps": 280, "percent_of_heat": 2.4}, {"branch": 3, "at": "q = (0, 0, 1/23)", "equivalent_wavevectors": 2, "frequency_cm-1": 50, "speed_km_per_s": 9.8, "lifetime_ps": 670, "percent_of_heat": 2.1}, {"branch": 2, "at": "q = (1/21, 0, 1/23)", "equivalent_wavevectors": 12, "frequency_cm-1": 46, "speed_km_per_s": 5.8, "lifetime_ps": 260, "percent_of_heat": 1.7}, {"branch": 3, "at": "q = (1/21, 0, 3/23)", "equivalent_wavevectors": 12, "frequency_cm-1": 153, "speed_km_per_s": 9.1, "lifetime_ps": 160, "percent_of_heat": 1.7}, {"branch": 3, "at": "q = (1/21, 0, 1/23)", "equivalent_wavevectors": 12, "frequency_cm-1": 70, "speed_km_per_s": 8.7, "lifetime_ps": 110, "percent_of_heat": 1.6}, {"branch": 2, "at": "q = (2/21, 1/21, 3/23)", "equivalent_wavevectors": 24, "frequency_cm-1": 128, "speed_km_per_s": 5.6, "lifetime_ps": 140, "percent_of_heat": 1.1}, {"branch": 3, "at": "q = (2/21, 1/21, 1/23)", "equivalent_wavevectors": 24, "frequency_cm-1": 143, "speed_km_per_s": 7.8, "lifetime_ps": 65, "percent_of_heat": 1.0}, {"branch": 3, "at": "q = (1/21, 1/21, 0)", "equivalent_wavevectors": 6, "frequency_cm-1": 91, "speed_km_per_s": 8.3, "lifetime_ps": 180, "percent_of_heat": 1.0}], "heat_capacity_weighted_anharmonic_linewidth_percent_of_frequency": 0.2, "cubic_forces_at_classical_thermal_displacements_percent_of_harmonic": 9, "four_phonon_percent_of_heat_carrying_phonons_scattering": 2, "tunnelling_percent_of_conductivity": 0}, "measured": ["Measured on NbN (cubic, Fm-3m): thermal conductivity 4.3 W/(m K).", "Measured on NbN (phase not stated): thermal conductivity 4.2 W/(m K) (approximate value)."], "ground_state": {"method": "r²SCAN", "program": "dft", "energy_above_hull_meV_per_atom": 6, "magnetic_order": "none"}, "notes_on_the_results": {"notes": ["The conductivity would be 2% higher without four-phonon scattering, and 5% lower in the relaxation-time approximation.", "Our own correction for the longest sound waves, which phono3py's mesh samples poorly, gives 4% of the conductivity.", "A separate calculation of its harmonic spectrum, by frozen waves, found no imaginary mode at its own wavevectors.", "The remaining notes are on the crystal's structure and ground state.", "The crystal lies 6 meV per atom above another structure of this formula, one built by analogy with a form of TaN, in space group P-62m."]}, "run_times": {"this_property": ["Drawing of randomly displaced supercells: 1 s on 4 vCPUs (AMD EPYC).", "r²SCAN single point, 86 runs: from 4 s (18 atoms, 90 k-points) to 33 s (30 atoms, 180 k-points) on 16 vCPUs, summing to 15 min.", "r²SCAN single point, 4 runs: from 22 s (16 atoms, 90 k-points) to 27 s (18 atoms, 81 k-points) on 4 vCPUs (Intel Xeon), summing to 99 s.", "phono3py and FourPhonon, phonon Boltzmann transport with three-phonon scattering and randomly sampled four-phonon processes, after a fit of force constants to given forces (2 atoms, 10,143 three-phonon q-points): 9.3 min on 16 vCPUs (AMD EPYC).", "Together these used 6.6 vCPU-hours."]}}